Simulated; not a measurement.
{"formula": "Pd4SnSi3", "space_group": "Pm", "property": "Mössbauer parameters", "of": {"nucleus": "119Sn"}, "method": {"name": "r²SCAN", "program": "dft", "known_error": "In our tests its isomer shifts missed 27 measured ones by 0.12 mm/s on average, and its splittings were typically a quarter off, and too large for tin(II)."}, "notes": ["The parameters are for atoms at rest. Velocities are for the γ ray of 23.87 keV. The splitting has the sign of eQVzz, for the excited level's tabulated quadrupole moment Q of −132 mb (Stone, IAEA, INDC(NDS)-0833, 2021).", "The isomer shift is against CaSnO₃ or SnO₂, from the density at the nucleus by a straight line that is fitted to the measured shifts of 27 sites. How well it ranks similar crystals hasn't been tested.", "Spin–orbit coupling is left out, which can move the gradients at and beside Sn. In our tests it moved some heavy elements' by next to nothing, and Bi's in Bi₂Se₃ by over half.", "The remaining notes are on the crystal's structure and ground state.", "r²SCAN puts grey tin, the reference for Sn, about 0.1 eV per atom too far below white tin, the metal (against the real difference in Mehl et al., arXiv:2010.07168). So a metal's formation energy can be about 0.1 eV too high for each Sn atom, as our fit to measured intermetallics also finds, with a wide scatter. That changes its energy above the hull only where elemental Sn is a competing phase."], "values": {"sites": {"Sn": {"isomer_shift_mm_per_s": 1.87, "quadrupole_splitting_mm_per_s": 0.76, "Vzz_1e21_V_per_m2": -9.1, "asymmetry": 0.12, "Vzz_axis": "towards a neighbouring Pd"}}}, "structure": {"cell": {"a": 5.751, "b": 3.552, "c": 6.268, "beta": 90.15}, "sites": [["Pd", "1a", 0, 0, 0], ["Pd", "1a", 0.4848, 0, 0.9009], ["Pd", "1b", 0.0099, 0.5, 0.4087], ["Pd", "1b", 0.4728, 0.5, 0.5473], ["Sn", "1a", 0.6705, 0, 0.2944], ["Si", "1a", 0.1703, 0, 0.6372], ["Si", "1b", 0.2986, 0.5, 0.1243], ["Si", "1b", 0.8065, 0.5, 0.7831]], "relaxed_in": "r²SCAN", "starting_structure": "a calculated one from the Open Quantum Materials Database"}, "ground_state": {"method": "r²SCAN", "program": "dft", "energy_above_hull_meV_per_atom": 48, "magnetic_order": "none"}, "notes_on_the_results": {"notes": ["By Löwdin's projections, Sn's valence shell holds 1.42 s and 2.63 p electrons, of which the p orbital along the axis of Vzz holds 0.95 electrons, and the two across it 0.84 each on average. These counts move charge from anions to cations, so they compare only between sites with like neighbours, and to about 0.03 electron. In our tests an imbalance of under 0.2 electron followed the gradient poorly. In a few test crystals an s electron was worth about +3.6 mm/s of shift, and a p electron −0.4."]}, "run_times": {"this_property": ["r²SCAN single point with electric field gradients, 2 runs (8 atoms): 22 s (1,400 k-points) and 42 s (2,880 k-points) on 16 vCPUs (AMD EPYC).", "r²SCAN single point (8 atoms, 672 k-points): 26 s on 16 vCPUs (Intel Xeon).", "Together these used 24 vCPU-minutes."]}}